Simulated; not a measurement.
{"formula": "Na3Y2PuSe6", "space_group": "C2/m", "property": "electric field gradients and quadrupole couplings", "method": {"name": "r²SCAN+rVV10", "program": "dft", "known_error": "In our tests on 74 crystals, none a known magnet or with a U, 83 quadrupole couplings lay typically 10% from the measured ones, but small ones can be far off, and in four salts with nearly degenerate d orbitals Fe's Mössbauer splittings were mostly 1.6 to 3 times too large."}, "notes": ["The gradients are for atoms at rest. Vzz is the tensor's principal value of largest size. A coupling is the size of eQVzz/h, for the isotope's tabulated quadrupole moment Q (Stone, IAEA, INDC(NDS)-0833, 2021). A site's number counts its element's sites in the structure's order.", "Spin–orbit coupling is left out, which can move the gradients at and beside Pu. In our tests it moved some heavy elements' by next to nothing, and Bi's in Bi₂Se₃ by over half.", "The remaining notes are on the crystal's structure and ground state.", "A partly filled 5f shell has several states in r²SCAN, and a calculation can end in one that is up to 0.1 eV per atom above the lowest, with another gap and another ranking of the magnetic orders.", "r²SCAN puts the filled 5f levels of plutonium too high and the empty ones too low, so the real gap may be much wider than r²SCAN's.", "With spin–orbit coupling a gap in r²SCAN+rVV10 is usually too narrow, so it needn't be nearer the real one than the gap without.", "r²SCAN+rVV10 can choose the wrong magnetic order, or give one to a crystal that really has none."], "caution": "Some of these results are doubtful; see the notes after them.", "values": {"sites": {"Na1": {"Vzz_1e21_V_per_m2": -0.159, "asymmetry": 0.03, "Vzz_axis": "at 15° to its shortest bond (to Se)", "isotope": "23Na", "quadrupole_coupling_size_MHz": 0.4, "highest_NQR_line_MHz": 0.2}, "Na2": {"Vzz_1e21_V_per_m2": -0.098, "asymmetry": 0.84, "Vzz_axis": "at 40° to its shortest bond (to Se)", "isotope": "23Na", "quadrupole_coupling_size_MHz": 0.247, "highest_NQR_line_MHz": 0.137}, "Y": {"Vzz_1e21_V_per_m2": 0.8, "asymmetry": 0.04}, "Pu": {"Vzz_1e21_V_per_m2": null}, "Se1": {"Vzz_1e21_V_per_m2": -0.8, "asymmetry": 0.38}, "Se2": {"Vzz_1e21_V_per_m2": -2.1, "asymmetry": 0.27}}}, "structure": {"cell": {"a": 7.186, "b": 12.472, "c": 7.257, "beta": 109.33}, "sites": [["Na", "2a", 0, 0, 0], ["Na", "4g", 0, 0.3344, 0], ["Y", "4h", 0, 0.1668, 0.5], ["Pu", "2d", 0, 0.5, 0.5], ["Se", "4i", 0.2396, 0, 0.7344], ["Se", "8j", 0.2475, 0.3306, 0.7344]], "relaxed_in": "r²SCAN+rVV10", "starting_structure": "a calculated one from the Alexandria database"}, "ground_state": {"method": "r²SCAN+rVV10", "program": "dft", "energy_above_hull_meV_per_atom": 1, "magnetic_order": "antiferromagnetic", "kind_of_order_is_decided_in_this_method": false}, "notes_on_the_results": {"notes": ["In 10²¹ V/m², Vzz comes out as +9.61 (asymmetry 0.47) at Pu. That isn't given as a value, since the f shell may be partly filled, and this calculation can't be relied on for which of its orbitals are filled.", "The gradients are those of the magnetic state, whose order, uneven filling of the orbitals or slight distortion can give a site a gradient or an asymmetry that the structure's symmetry forbids. Where it makes a site's atoms differ, the largest is given. Vzz runs from −2.10 to −0.83 at Se2. An NQR line leaves out the hyperfine field of that order, which would split it.", "Where the asymmetry is near 1, Vzz's sign and axis say little.", "The remaining notes are on the crystal's structure and ground state.", "The ground state's moments on plutonium are the spins alone, without the orbital moments that spin–orbit coupling brings. The real moments on plutonium, and their order, may be quite different, or they may vanish.", "The ground state's band edges weren't searched for again with spin–orbit coupling, so its gap with that may be too wide."]}, "run_times": {"this_property": ["r²SCAN+rVV10 single point with electric field gradients (24 atoms, 90 k-points, spin-polarised): 8.8 min on 32 vCPUs (Intel Xeon)."]}}